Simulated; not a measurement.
{"formula": "Sc3Cu3Sb4", "space_group": "I-43d", "property": "relaxed structure and formation energy", "method": {"name": "r²SCAN", "program": "dft", "known_error": "On compounds other than oxides and halides in our tests, it missed measured formation enthalpies by 0.06 eV per atom and volumes by 1.6% on average. Its competing phases and elements may have used any of our builds. Put on one zero, their energies agreed within 0.13 meV per atom in nine of ten, but about one magnetic run in fifty ended in another state."}, "notes": ["A learned potential took the relaxation's first steps, and DFT finished it. No distortion of lower symmetry was looked for, except any that an order of spins or orbitals brings, so the crystal may be unstable against one.", "The values with spin–orbit coupling rest on a further run, with no atom moved. All the others leave it out.", "The hull is built from a list of measured and predicted phases of these elements, in the same method. Most of those were relaxed by a learned potential and then loosely by DFT, which in a few left the potential's cell as it was.", "In our tests the cohesive energies of 22 transition metals missed by 0.4 eV per atom on average, and a compound carries its elements' errors in proportion.", "The formation energy is relative to hcp Sc (ferromagnetic in r²SCAN, unlike the real metal; the moments lower that metal by about 40 meV per Sc atom), fcc Cu and rhombohedral Sb.", "Our list of phases has no other structure of this formula, so none was compared."], "caution": "Some of these results are doubtful; see the notes after them.", "structure": {"cell": {"a": 9.282}, "sites": [["Sc", "12a", 0.375, 0, 0.25], ["Cu", "12b", 0.875, 0, 0.25], ["Sb", "16c", 0.0791, 0.0791, 0.0791]], "relaxed_in": "r²SCAN", "before_relaxation": {"source": "a calculated one from the Alexandria database", "space_group": "I-43d", "cell": {"a": 9.326}, "sites": [["Sc", "12a", 0.375, 0, 0.25], ["Cu", "12b", 0.875, 0, 0.25], ["Sb", "16c", 0.0818, 0.0818, 0.0818]]}}, "values": {"formation_energy_eV_per_atom": -0.622, "energy_above_hull_meV_per_atom": 50, "cohesive_energy_eV_per_atom": 4.02, "band_gap_eV": 0.35, "gap_is_direct": false, "least_direct_gap_eV": 0.41, "density_g_per_cm3": 6.75, "volume_Å3_per_atom": 19.99, "magnetic_order": "none", "formation_energy_with_spin_orbit_eV_per_atom": -0.62, "band_gap_with_spin_orbit_eV": 0.28, "least_direct_gap_with_spin_orbit_eV": 0.35, "dimensions_of_bonding": 3, "is_polar": false, "nearest_neighbours_Å": {"Cu–Sb": 2.58, "Sc–Cu": 2.84}, "neighbours": {"Sc": "4 Cu at 2.84 Å and 8 Sb (4 at 3.17 and 4 at 3.26 Å)", "Cu": "4 Sb at 2.58 Å and 4 Sc at 2.84 Å", "Sb": "3 Cu at 2.58 Å and 6 Sc (3 at 3.17 and 3 at 3.26 Å)"}, "shortest_distances_of_other_pairs_Å": {"Sb–Sb": 3.5}, "lowest_mixture_of_other_formulas": [{"formula": "ScSb", "space_group": "Fm-3m", "share_of_atoms": 0.6, "formation_energy_eV_per_atom": -1.121, "structure_is_from": "the Materials Project"}, {"formula": "Cu", "share_of_atoms": 0.3}, {"formula": "Sb", "share_of_atoms": 0.1}], "energy_above_that_mixture_meV_per_atom": 50}, "notes_on_the_results": {"notes": ["With a gap as narrow as this crystal's, r²SCAN can put the wrong valley lowest, as it does in Ge.", "The relaxed crystal is itself among the listed phases, one built by analogy with a form of Y₃Cu₃Sb₄.", "No moments survive from a start with parallel spins.", "The band gap is indirect, from a point near k = (0.24, 0.05, 0) to Γ. At their nearest, the two edges' k-points lie 0.16 Å⁻¹ apart. The least direct gap lies at Γ. Here k is in the reciprocal axes of the conventional cell.", "Spin–orbit coupling changes the gap by at most a third, and on average narrows the direct gaps by under a third of the least one, so the bands are taken not to be inverted by it. Its band edges weren't searched for again with spin–orbit coupling, so its gap with that may be too wide.", "In r²SCAN, a gap as narrow as this crystal's is often half the real one, or less."]}, "run_times": {"relaxation_and_ground_state": ["The learned potential PET-MAD, first guess at the structure, which DFT may not use (20 atoms): 13 s on 4 vCPUs (AMD EPYC).", "r²SCAN single point, 6 runs (20 atoms): from 10 s (3×3×3 k-mesh, light settings) to 30 s (128 k-points) on 4 vCPUs (AMD EPYC), summing to 1.9 min.", "r²SCAN relaxation (20 atoms, 4×4×4 k-mesh, 4 steps): 10 s on 16 vCPUs (AMD EPYC).", "r²SCAN single point with band energies (20 atoms, 4×4×4 k-mesh, bands at 33 k-points): 17 s on 16 vCPUs (AMD EPYC).", "r²SCAN single point with band energies (20 atoms, 4×4×4 k-mesh, bands at 9 k-points): 28 s on 4 vCPUs (AMD EPYC).", "r²SCAN+SOC single point with band energies (20 atoms, 3×3×3 k-mesh, bands at 8 k-points): 24 s on 16 vCPUs (AMD EPYC).", "Together these used 24 vCPU-minutes."]}}